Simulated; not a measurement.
{"formula": "Sr2TiRuO6", "space_group": "I4/m", "property": "magnetic moments under pressure", "method": {"name": "r²SCAN, from cells of slightly less and more volume with the shape and atoms relaxed, at 0 K", "program": "dft", "known_error": "In our tests of r²SCAN on three strongly magnetic metals, the net moment's fall with pressure was within 12% of the measured one in two of them, but three times too small in YFe₂, and in 29 crystals whose d ln m/d ln V was 1 or more, another meta-GGA found no magnetic order in half, and typically differed by a factor of two in the rest."}, "notes": ["The remaining notes are on the crystal's structure and ground state.", "Without a U, r²SCAN can turn an insulating oxide or halide with moments into a metal.", "r²SCAN can give a metal moments that are too large, or that the real one lacks, and can choose the wrong order."], "caution": "Some of these results are doubtful; see the notes after them.", "structure": {"cell": {"a": 5.53, "c": 7.845}, "sites": [["Sr", "4d", 0, 0.5, 0.25], ["Ti", "2a", 0, 0, 0], ["Ru", "2b", 0, 0, 0.5], ["O", "4e", 0, 0, 0.2487], ["O", "8h", 0.23, 0.2671, 0]], "relaxed_in": "r²SCAN", "starting_structure": "a calculated one from the Open Quantum Materials Database"}, "values": {"log_moment_slope_with_log_volume": 0.25, "hydrostatic_bulk_modulus_GPa": 190}, "ground_state": {"method": "r²SCAN", "program": "dft", "energy_above_hull_meV_per_atom": 0, "magnetic_order": "ferromagnetic"}, "notes_on_the_results": {"notes": ["With 2% less and more volume (steps of 0.02 in ln V), and the shape and atoms relaxed, in the same magnetic order, the pressure changes by +3.95 and −3.63 GPa, which is a bulk modulus of 190 GPa. Each 1% of volume changes a by 0.35% and c by 0.29%.", "The integral of the spin density's size, which is 0.23 μB per atom, changes by −0.49% when squeezed and by +0.50% when stretched, so d ln m/d ln V is 0.25. The net moment doesn't change.", "Its elastic constants didn't settle whether the structure is mechanically stable, and these results are for it with its symmetry kept.", "The remaining notes are on the crystal's structure and ground state.", "The crystal's relaxation began in space group P4_2/n with 40 atoms in the primitive cell, and ended within 0.03 Å of the higher symmetry of space group I4/m.", "The Ru ions lie on a symmetry axis and, by a rough count from the net moment, may have their d level partly filled, and no run started from a Jahn–Teller distortion that alternates from ion to ion. So r²SCAN could have missed a gap that needs such a distortion, or an order of the orbitals or charges.", "The ground state leaves out spin–orbit coupling, which is strong on Ru, and can change or remove the moments, and with them the order and any gap."]}, "run_times": {"this_property": ["r²SCAN relaxation in a fixed cell, 7 runs (40 atoms, 200 k-points, spin-polarised): from 64 s (1 step) to 2.3 min (4 steps) on 16 vCPUs (AMD EPYC), summing to 11 min."]}}